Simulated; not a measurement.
{"formula": "Nb4Ru5Al", "space_group": "P4/mmm", "property": "optical response and colour of a metal", "method": {"name": "r²SCAN", "program": "dft", "known_error": "In our tests on 21 metals, its reflectance near 633 nm missed the measured one by 4 percentage points in the median, but by 19 to 28 in copper, TiN and AuAl₂, and in an earlier test by 38 in VN."}, "notes": ["The spectrum is that of independent particles, without local fields or spin–orbit coupling. The free electrons' damping isn't calculated, but taken as 0.1 eV. The transitions between bands are smeared by 0.1 eV, and their lifetimes, which would smooth peaks and dips, are left out.", "A reflectance is a flat surface's at normal incidence, and the colour is that of its mirror reflection in daylight. They and ε are means over polarisations. The film is free-standing and has that mean ε, and the sunlight is AM1.5G. The sphere is far smaller than the wavelength, and a value for a range is a mean over photon energy.", "These are the figures of the magnetic order that is given, and can change much with that order. The plasma energy and colour can be far off if the moments are false.", "The lowest plasmon is taken as the first energy at which ε₁ rises through zero with an ε₂ under 2, or under 5 if that zero is sharp. The strongest peak of energy loss can lie far higher. Over 8 eV ε₁ often grazes zero, so the plasmon can be many eV wide, and another zero could have counted. Its energy hasn't been tested against measurement."], "caution": "The crystal's structure or ground state is in some doubt; see the notes after the results.", "values": {"unscreened_plasma_energy_of_free_electrons_eV": 4.28, "least_unscreened_plasma_energy_over_polarisations_eV": 2.13, "polarisation_of_plasmon_and_onset": "across c", "lowest_plasmon_eV": 14.17, "interband_onset_eV": null, "reflectance_percent": {"450 nm": 58, "550 nm": 58, "633 nm": 54, "650 nm": 54}, "permittivity_at_633_nm": {"ε1": 15, "ε2": 28}, "interband_ε2": {"0.5 eV": 103, "0.75 eV": 52, "1 eV": 27, "1.25 eV": 21, "1.5 eV": 23, "2 eV": 28, "3 eV": 29, "5 eV": 17}, "colour_CIELAB": {"L*": 80, "a*": -1, "b*": -1, "C*": 2}, "sunlight_absorbed_by_an_opaque_piece_percent": 41, "daylight_through_a_10_nm_film_percent": 13, "width_of_hyperbolic_range_eV": 0.0, "absorption_of_a_small_sphere_in_water_um2_per_um3": {"400 to 700 nm": 7.5, "700 to 1350 nm": 4.6}, "mean_interband_ε2_from_800_to_2500_nm": 40}, "structure": {"cell": {"a": 3.083, "c": 16.118}, "sites": [["Nb", "2g", 0, 0, 0.1042], ["Nb", "2g", 0, 0, 0.3103], ["Ru", "1c", 0.5, 0.5, 0], ["Ru", "2h", 0.5, 0.5, 0.2121], ["Ru", "2h", 0.5, 0.5, 0.407], ["Al", "1b", 0, 0, 0.5]], "relaxed_in": "r²SCAN", "starting_structure": "a calculated one from the Alexandria database"}, "ground_state": {"method": "r²SCAN", "program": "dft", "energy_above_hull_meV_per_atom": 90, "magnetic_order": "ferromagnetic", "kind_of_order_is_decided_in_this_method": false}, "notes_on_the_results": {"notes": ["The free electrons' plasma energy is 4.28 eV (5.0 across c and 2.1 along c). The plasmon is given for light polarised across c, where the crystal conducts best. That polarisation's ε₁ first rises through zero at 1.22 eV, but with an ε₂ of 22 that is too damped to count as a plasmon. The lowest zero that is sharp, or has little loss, is the plasmon at 14.17 eV.", "Up to 8 eV, the mean ε₂ of the transitions between bands has a local peak of 33 at 2.2 eV. For light polarised across c, the ε₂ of the transitions between bands is already over 1 at 0.3 eV, the lowest energy that is looked at, so no onset is given. A clear window, in which it stays under 1 just above the plasmon, is looked for only where the plasmon lies under 5 eV.", "At 633 nm, depending on the polarisation, it reflects 55% across c and 52% along c, a contrast of 3 points.", "Between 0.5 and 5 eV, a small sphere of it in water absorbs with its most prominent peak at 1.23 eV, where its cross-section for each volume is 5.5 μm² per μm³ and ε is 0.80 + 22i for the polarisation that absorbs most. By 5 eV that cross-section has risen further, to 30. The sphere's plasmon needs ε₁ near −3.5 and a small ε₂.", "From 2.87 eV to 3.53 eV, ε₁ is negative for one polarisation and positive for another, and that is the widest of several such stretches. But to count as hyperbolic it has to be larger in size than ε₂ in both, and no such range is 0.05 eV wide. Within that stretch it comes nearest at 3.04 eV, where ε is −2.2 + 27i across c and 2.6 + 31i along c.", "The remaining notes are on the crystal's structure and ground state.", "The magnetic order is undecided, since the lowest states are too close to rank with confidence. DFT often gives a metal weak moments that the real one lacks, so this one's may not be real.", "The ground state leaves out spin–orbit coupling, which is strong on Ru, and can change or remove the moments, and with them the order and any gap."]}, "run_times": {"this_property": ["r²SCAN single point with independent-particle optics (10 atoms, 576 k-points, 288-point k-mesh for the optics, 163 bands, k·p interpolation between the k-points, spin-polarised): 4.2 min on 4 vCPUs (Intel Xeon)."]}}